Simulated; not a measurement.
{"formula": "CeHf7O16", "space_group": "P1", "property": "elastic stiffness", "method": {"name": "r²SCAN, from the stresses under strains of about 1% with the atoms relaxed, at 0 K", "program": "dft", "known_error": "In our tests of r²SCAN on semiconductors and insulators without moments, the bulk modulus was typically 6% from the measured one (167 crystals), and the shear modulus 4%, mostly too high (57)."}, "notes": ["The constants are the independent ones, in Voigt's notation, with x along a and y in the plane of a and b.", "The first three moduli are a polycrystal's, as Hill's means of Reuss's and Voigt's bounds, and they give the sound speeds and the Debye temperature. The hydrostatic bulk modulus is a single crystal's, in the limit of zero pressure. The minimum conductivity is Cahill's estimate of what vibrations alone would carry in the same solid fully disordered, at high temperature, and isn't the crystal's.", "An elastically stable crystal can still have unstable vibrations.", "The values leave out spin–orbit coupling.", "The remaining notes are on the crystal's structure and ground state.", "The gap in r²SCAN is typically 20 to 30% too narrow, by our tests.", "With spin–orbit coupling a gap in r²SCAN is usually too narrow, so it needn't be nearer the real one than the gap without."], "caution": "The crystal's structure or ground state is in some doubt; see the notes after the results.", "structure": {"cell": {"a": 7.175, "b": 7.263, "c": 7.323, "alpha": 60.39, "beta": 60.82, "gamma": 89.68}, "sites": [["Ce", "1a", 0.0023, 0.0022, -0.0019], ["Hf", "1a", 0.0262, 0.5426, 0.9484], ["Hf", "1a", 0.0468, 0.026, 0.4463], ["Hf", "1a", 0.4942, 0.0048, 0.5104], ["Hf", "1a", 0.5095, 0.4938, 0.0093], ["Hf", "1a", 0.522, 0.0413, 0.9453], ["Hf", "1a", 0.5367, 0.5188, 0.4494], ["Hf", "1a", 0.9918, 0.5157, 0.5098], ["O", "1a", 0.0025, 0.3403, 0.8346], ["O", "1a", 0.1247, 0.8931, 0.7357], ["O", "1a", 0.1734, 0.8742, 0.2228], ["O", "1a", 0.1776, 0.3576, 0.1166], ["O", "1a", 0.3072, 0.4824, 0.3537], ["O", "1a", 0.3712, 0.6757, 0.6178], ["O", "1a", 0.4018, 0.1703, 0.697], ["O", "1a", 0.4065, 0.116, 0.2439], ["O", "1a", 0.4896, 0.8112, 0.8515], ["O", "1a", 0.6162, 0.3974, 0.7494], ["O", "1a", 0.6561, 0.8439, 0.1289], ["O", "1a", 0.6726, 0.3887, 0.2016], ["O", "1a", 0.8153, 0.0088, 0.3499], ["O", "1a", 0.8731, 0.1701, 0.6353], ["O", "1a", 0.8761, 0.6771, 0.7083], ["O", "1a", 0.8963, 0.6036, 0.2544]], "relaxed_in": "r²SCAN", "starting_structure": "an ordered model of a disordered alloy, made by putting other elements into a structure from the Materials Project or the Crystallography Open Database and relaxing it with the learned potential PET-OMat"}, "values": {"bulk_modulus_GPa": 212, "shear_modulus_GPa": 105, "young_modulus_GPa": 270, "poisson_ratio": 0.29, "elastically_stable": true, "elastic_constants_GPa": {"C11": 362, "C12": 176, "C13": 123, "C22": 346, "C23": 130, "C33": 349, "C44": 102, "C55": 96.3, "C66": 128, "C14": -1.2, "C15": 1.8, "C16": 3.6, "C24": 0.1, "C25": 12.1, "C26": -6.1, "C34": 0.4, "C35": -1.2, "C36": -14.8, "C45": -19.6, "C46": 2.3, "C56": -3.4}, "density_g_per_cm3": 9.92, "hydrostatic_bulk_modulus_GPa": 211, "bulk_modulus_bounds_GPa": [211, 213], "shear_modulus_bounds_GPa": [103, 107], "universal_anisotropy_index": 0.22, "bulk_over_shear_modulus": 2.02, "young_moduli_along_x_y_z_GPa": [261, 242, 286], "linear_compressibilities_along_x_y_z_per_TPa": [1.42, 1.49, 1.82], "longitudinal_sound_speed_km_per_s": 5.95, "transverse_sound_speed_km_per_s": 3.25, "mean_sound_speed_km_per_s": 3.62, "debye_temperature_K": 478, "minimum_lattice_thermal_conductivity_W_per_m_K": 1.4}, "ground_state": {"method": "r²SCAN", "program": "dft", "energy_above_hull_meV_per_atom": 44, "magnetic_order": "none"}, "notes_on_the_results": {"notes": ["The remaining notes are on the crystal's structure and ground state.", "The ground state's band edges weren't searched for again with spin–orbit coupling, so its gap with that may be too wide."]}, "run_times": {"this_property": ["r²SCAN relaxation in a fixed cell for the elastic constants, 13 runs (24 atoms, 4×4×4 k-mesh): from 60 s (3 steps) to 2.3 min (6 steps) on 16 vCPUs (AMD EPYC), summing to 25 min."]}}